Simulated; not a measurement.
{"material": "amorphous Zn₆₆W₁₈Mg₉Ga₇ oxide", "nominal_atomic_percent": {"Ga": 2.92, "Mg": 3.76, "O": 58.25, "W": 7.52, "Zn": 27.56}, "how_its_cells_were_made": "The learned potential PET-MAD-S 1.6 cooled 6 melts of about 100 atoms (starting temperature 2200 to 2600 K) at 49 to 57 K/ps, with its pressure corrected to DFT's, to 45% of their starting temperature, and then to 300 K in a few ps. VASP, in r²SCAN+rVV10 without spin, then relaxed each glass's atoms and volume at 0 K. Springs kept the hot anions from pairing. So fast a quench leaves more disorder than a real glass has, and the composition may really crystallise or unmix.", "cell": "Number 3 of 6. One cell's values scatter about the glass's.", "atoms_in_the_cell": {"Ga": 2, "Mg": 4, "O": 59, "W": 8, "Zn": 28}, "structure": {"method": "A learned potential's quench, last relaxed in r²SCAN+rVV10 by our DFT code.", "cubic_cell_side_angstrom": 11.06, "positions_angstrom": {"Ga": [[3.32, 3.98, 0.56], [3.59, 1.15, 7.42]], "Mg": [[4.41, 9.11, 7.29], [2.6, 4.09, 8.49], [7.73, 2.01, 9.12], [5.31, 5.4, 3.4]], "O": [[9.95, 1.98, 4.75], [5.86, 2.22, 2.04], [4.99, 11.0, 7.13], [1.62, 3.33, 4.72], [10.89, 1.4, 0.04], [7.46, 4.12, 4.33], [5.17, 0.12, 0.23], [1.09, 5.41, 8.41], [1.77, 5.15, 0.84], [10.0, 4.08, 9.66], [0.79, 10.93, 8.93], [8.57, 1.11, 2.56], [8.16, 7.52, 2.12], [10.84, 8.59, 2.51], [8.66, 8.21, 7.93], [10.46, 5.46, 3.59], [5.39, 7.31, 2.69], [3.37, 6.0, 4.1], [4.62, 9.32, 9.29], [3.88, 4.3, 9.9], [3.48, 0.55, 9.17], [7.04, 10.3, 9.17], [9.13, 7.46, 5.16], [5.81, 7.54, 7.8], [5.75, 1.74, 9.06], [4.38, 4.91, 1.72], [1.23, 7.23, 5.36], [7.39, 3.88, 9.63], [1.38, 7.77, 9.89], [3.29, 2.91, 7.06], [11.03, 2.55, 7.57], [2.11, 0.57, 6.35], [5.95, 4.71, 7.44], [4.23, 7.87, 5.74], [6.3, 8.3, 0.08], [6.6, 9.99, 2.39], [2.49, 8.78, 7.67], [6.42, 1.36, 4.64], [7.92, 6.48, 10.04], [2.55, 7.94, 2.69], [1.59, 2.6, 9.43], [7.92, 1.28, 11.0], [7.6, 2.07, 7.08], [9.66, 9.25, 10.74], [10.56, 9.71, 6.35], [2.48, 9.53, 4.64], [9.22, 4.5, 6.45], [3.77, 0.97, 3.63], [8.38, 4.21, 1.09], [9.45, 1.09, 8.85], [2.07, 10.07, 0.29], [10.2, 6.08, 0.31], [2.86, 2.27, 1.04], [7.73, 9.99, 5.9], [3.48, 5.65, 6.96], [0.95, 0.31, 2.87], [4.68, 3.67, 4.37], [6.07, 6.14, 5.18], [10.75, 3.08, 2.14]], "W": [[5.13, 2.08, 3.64], [2.76, 7.76, 4.59], [8.63, 4.92, 10.53], [0.16, 1.51, 9.32], [5.37, 11.04, 9.54], [6.59, 8.29, 1.82], [9.0, 8.84, 6.33], [5.22, 6.22, 6.72]], "Zn": [[6.69, 0.52, 6.41], [1.76, 7.08, 7.86], [1.4, 2.41, 6.33], [6.93, 0.6, 1.46], [9.77, 7.89, 1.05], [1.24, 10.07, 7.1], [9.43, 2.19, 6.57], [2.97, 0.7, 0.01], [10.52, 4.6, 7.78], [7.31, 3.84, 6.3], [2.89, 8.93, 9.86], [7.14, 8.14, 9.33], [1.12, 1.93, 1.69], [10.93, 3.59, 4.08], [9.21, 2.29, 1.07], [0.84, 5.98, 10.36], [10.21, 0.6, 3.34], [5.51, 3.75, 9.23], [3.04, 4.42, 5.28], [8.19, 2.48, 3.83], [10.97, 4.97, 1.73], [3.04, 6.25, 1.97], [0.41, 9.42, 10.35], [10.82, 7.34, 3.9], [8.75, 10.78, 10.27], [8.85, 5.44, 4.72], [1.4, 9.51, 2.05], [2.13, 0.35, 4.4]]}}, "density": {"method": "The volume that VASP's r²SCAN+rVV10 gave after the learned potential's quench.", "known_error": "It was 4% from the measured density (root mean square) in 45 oxide glasses and dense films.", "g_per_cm3": 5.5}, "thermal_conductivity": {"method": "Calculated by the harmonic theory of Allen and Feldman, in r²SCAN+rVV10 without spin, by our plane-wave PAW DFT code. That relaxed the cell's atoms again at its volume, to 0.003 eV/Å, and found its force constants by perturbation theory, at 500 eV and Γ. They were interpolated to 4×4×4 wavevectors, with the long-ranged forces of the Born charges. A mode's diffusivity sums its couplings to the others by the heat flux, and we gave that sum's delta function a Gaussian's standard deviation of 0.96 meV, which is four spacings of the lower half of the modes. The modes have Bose–Einstein statistics, and the structure is frozen at every temperature. Anharmonicity, the long free paths of sound waves, any electrons' heat and a film's interfaces are left out.", "known_error": "It usually reads low, and it failed its check on films. For about 55 bulk oxide glasses at room temperature, it gave a median 0.8 of the measured value, and 0.65 to 1.1 for eight in ten. About a quarter of those were measured as diffusivities, which we multiplied by our own heat capacities. For 19 oxide and nitride films the median was 0.8 too, but that range was 0.5 to 1.6, and it predicted the changes between one laboratory's films no better than assuming none. In–Zn and In–Ga–Zn oxides read 0.45 to 0.75, and no oxide of Hf or Zr could be checked. Other temperatures are nearly unchecked, and the cold values can be much lower still, as Si₃N₄'s was at 100 K.", "at_300_k_w_per_m_k": 0.598, "along_x_y_and_z_at_300_k_w_per_m_k": [0.598, 0.642, 0.553], "by_temperature_w_per_m_k": {"100 K": 0.374, "150 K": 0.469, "200 K": 0.529, "250 K": 0.57, "300 K": 0.598, "400 K": 0.632, "500 K": 0.652, "600 K": 0.663}}, "dielectric_response": {"method": "Perturbation theory in r²SCAN+rVV10 by our DFT code, on a shifted 2×2×2 mesh, with the ions' part from the harmonic modes at Γ. One soft mode can dominate that part in a cell.", "known_error": "These weren't themselves checked against measurements. In 356 oxide cells both constants were a median 2% above those of a method in VASP, whose static constant erred by about 25% against measured oxides. That one was 1.6 to 1.8 times too high for five of nine films with much La or Zr, and only 0.4 to 0.6 of the four highest measured constants, those of Nb₂O₅, SrTa₂O₆, LaLuO₃ and a bismuth borate.", "electronic_dielectric_constant": 3.65, "static_dielectric_constant": 12.3, "mean_born_charges_e": {"Ga": 2.69, "Mg": 2.18, "O": -1.89, "W": 4.74, "Zn": 2.13}}, "run_times": ["r²SCAN+rVV10 relaxation, perturbation theory with a field and Allen–Feldman sums in our DFT code (101 atoms): 659 s on 16 vCPUs (AMD EPYC)."]}